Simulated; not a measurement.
{"formula": "Ru2MnGe", "space_group": "Fm-3m", "property": "relaxed structure and ground state", "method": {"name": "PBE+D3", "program": "dft", "in_general": "The crystal is relaxed with density functional theory in a plane-wave PAW code, using PBE+D3, with spin. That is PBE, a GGA functional, with the D3(BJ) correction for dispersion forces. DFT starts from a learned potential's guess (PET-MAD or PET-OMat) where that lies near the starting structure, and from the starting structure too where the guess goes far. A few collinear magnetic orders are tried wherever a moment survives, and the relaxation keeps the starting symmetry unless such an order lowers it. All this is at 0 K, for perfectly ordered crystals, without zero-point energy, spin–orbit coupling or a Hubbard U."}, "caution": "Some of these results are doubtful; see the notes after them.", "values": {"volume_Å3_per_atom": 13.14, "density_g_per_cm3": 10.42, "formation_energy_eV_per_atom": -0.29, "band_gap_eV": 0.0, "magnetic_order": "antiferromagnetic", "net_spin_moment_μB_per_formula_unit": 0.0, "largest_atomic_spin_moment_μB": 2.96}, "structure": {"cell": {"a": 5.946}, "sites": [["Ru", "8c", 0.25, 0.25, 0.25], ["Mn", "4a", 0, 0, 0], ["Ge", "4b", 0.5, 0.5, 0.5]], "relaxed_in": "PBE+D3", "starting_structure": "a calculated one from the Materials Cloud three-dimensional crystals database, as copied in the data set Massive Atomic Diversity", "before_relaxation": {"space_group": "Fm-3m", "cell": {"a": 5.924}, "sites": [["Ru", "8c", 0.25, 0.25, 0.25], ["Mn", "4a", 0, 0, 0], ["Ge", "4b", 0.5, 0.5, 0.5]]}}, "notes_on_the_results": {"notes": ["Relaxed Ru₂MnGe: space group Fm-3m, 4 atoms in the primitive cell, 13.14 Å³ per atom, 10.42 g/cm³", "Neighbours: Ru has 4 Mn at 2.57 Å, 4 Ge at 2.57 Å and 6 Ru at 2.97 Å. Mn has 8 Ru at 2.57 Å and 6 Ge at 2.97 Å. Ge has 8 Ru at 2.57 Å and 6 Mn at 2.97 Å.", "Formation energy: −0.290 eV per atom, from hcp Ru (space group P6_3/mmc), antiferromagnetic γ-Mn (space group I4/mmm, not its usual form) and Ge (space group Fd-3m).", "Magnetism: antiferromagnetic, with no net moment. Spins are opposed in half of the Mn–Mn pairs at 4.20 Å and in all at 5.95 Å. The spins form alternating (111) layers, 3.4 Å apart. The moments within atomic spheres, whose radii are about 0.4 of each atom's shortest bond and so grow with it, are Ru ±0.08, Mn ±2.96 μB.", "This is the lowest state found from five collinear starts. On the structure relaxed from parallel spins, rougher runs with fewer k-points give the states these energies in meV per Mn, by the share of Mn–Mn pairs that are opposed: this order (half at 4.20 Å and all at 5.95 Å), −30; parallel, 0; 2/3 at 4.20 Å and none at 5.95 Å, +53; 2/3 at 4.20 Å and 1/3 at 5.95 Å, +72. With each relaxed and with the full k-points, this state lies 31 meV per Mn below parallel spins. The list leaves out the state without moments, which lies at +1093.", "This order shifts atoms by up to 0.01 Å, which is averaged out in the structure above.", "Band gap (PBE+D3): none, so it is a metal. The density of states at the Fermi level, averaged over about 0.1 eV, is 0.63 per eV per atom."]}, "run_times": {"this_calculation": ["PBE+D3 single point, 9 runs: from 3 s (4 atoms, 6×6×6 k-mesh, spin-polarised) to 15 s (16 atoms, 216 k-points, spin-polarised, light settings) on 4 vCPUs (AMD EPYC), summing to 57 s.", "PBE+D3 relaxation, 2 runs (4 atoms, spin-polarised): 7 s (9×9×9 k-mesh, 5 steps) and 13 s (16×16×16 k-mesh, 4 steps) on 4 vCPUs (AMD EPYC).", "PBE+D3 relaxation (8 atoms, 392 k-points, spin-polarised, 4 steps): 6 s on 16 vCPUs (AMD EPYC).", "PBE+D3 single point with band energies (8 atoms, 864 k-points, bands at 213 k-points, spin-polarised): 23 s on 16 vCPUs (Intel Xeon).", "s-dftd3, D3 dispersion energies at several volumes (4 atoms): 1 s on 4 vCPUs (Intel Xeon).", "Together these used 13 vCPU-minutes."]}}